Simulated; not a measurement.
{"formula": "TiPd8Sb2", "space_group": "C2/m", "property": "plasma frequency and Fermi velocity", "method": {"name": "r²SCAN", "program": "The DFT code and BoltzTraP2 26.3.1", "known_error": "In our tests on 28 metals, its plasma frequencies missed the measured ones by 13% in the median and were mostly too high, most of all in the magnets Fe and FeSn, at 1.7 and 2.6 times the measured."}, "notes": ["BoltzTraP2 interpolated the bands from 2577 irreducible k-points. The sums over the Fermi surface are at 300 K, without spin–orbit coupling. The plasma frequency is Drude's, unscreened. All electrons are taken to have one mean free path λ, which isn't calculated. Correlations that make electrons heavier are left out."], "values": {"plasma_frequency_eV": 3.22, "rms_fermi_velocity_1e5_m_per_s": 4.34, "resistivity_times_mean_free_path_1e-16_ohm_m2": 22.4, "lowest_plasma_frequency_eV": 2.51, "highest_plasma_frequency_eV": 3.54, "resistivity_times_mean_free_path_along_best_axis_1e-16_ohm_m2": 18.3, "resistivity_times_mean_free_path_along_worst_axis_1e-16_ohm_m2": 33.7}, "structure": {"cell": {"a": 14.772, "b": 4.047, "c": 6.431, "beta": 111.11}, "sites": [["Ti", "2a", 0, 0, 0], ["Pd", "4i", 0.088, 0, 0.4466], ["Pd", "4i", 0.1708, 0, 0.9297], ["Pd", "4i", 0.3523, 0, 0.7864], ["Pd", "4i", 0.4657, 0, 0.2439], ["Sb", "4i", 0.3037, 0, 0.3339]], "relaxed_in": "r²SCAN", "starting_structure": "a calculated one from the Alexandria database"}, "ground_state": {"method": "r²SCAN", "program": "dft", "energy_above_hull_meV_per_atom": 43, "magnetic_order": "none"}, "notes_on_the_results": {"notes": ["The plasma frequency is 3.54 eV along b, 3.49 at 19° from the normal to the ab plane and 2.51 at 19° from a, with a root mean square of 3.22. On their own k-mesh, these sums have 0.34 states per eV and atom at the Fermi level.", "The resistivity times λ is 18.3 × 10⁻¹⁶ Ω m² along b, 20.2 at 19° from the normal to the ab plane and 33.7 at 19° from a, with a harmonic mean of 22.4."]}, "run_times": {"this_property": ["r²SCAN single point with band energies, 9 runs (11 atoms, 240 k-points): from 14 s (bands at 121 k-points) to 42 s (bands at 914 k-points) on 16 vCPUs, summing to 3.5 min.", "BoltzTraP2, band interpolation and Boltzmann transport, 4 runs (11 atoms, 5 bands): from 3 s (121 irreducible k-points) to 31 s (2,577 irreducible k-points) on 4 vCPUs (AMD EPYC), summing to 43 s.", "Together these used 60 vCPU-minutes."]}}